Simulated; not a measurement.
{"material": "I-42m Zr₃GeO₈(001) on P4₂/mnm MoO₂(001)", "what": "A dielectric film's permittivity, and the inverse capacitance of its ideal interface, calculated in r²SCAN+rVV10", "check_against_measurements": "The interface capacitance from this method failed its check against measurements, so it is only an ideal, abrupt interface's and shouldn't be taken for a real device's. On six measured capacitors it did worse than guessing, being about 60 m²/F too low for two of amorphous Al₂O₃, for which sapphire stood in, and from 7 too low to 9 too high for the others. The permittivities were far better than guessing, but also missed the bars that were set beforehand: the static one through a few crystals with soft modes, and the electronic one narrowly.", "cell": {"method": "Both lattices are from r²SCAN+rVV10 in VASP, and the electrode is strained to fit the film. This is the pair's smallest fit, whose faces needn't be those that would grow. The learned potential PET-MAD, with D3's dispersion, relaxed 32 placings and chose the endings and how the two lie. r²SCAN+rVV10 in our DFT code then relaxed the stack to 0.01 eV/Å, within any symmetry that it nearly had, and with the electrode's last 3 Å held where that potential left it. The DFT runs have no spin. It wasn't searched for unstable modes, and nothing tests whether the two would react.", "film": {"bulk_lattice_lengths_A": [5.009, 5.009, 10.454], "atoms": 60, "thickness_between_outer_atoms_A": 25.3, "plane_at_the_interface_before_relaxing": "2 O"}, "electrode": {"bulk_lattice_lengths_A": [4.912, 4.912, 2.706], "atoms": 27, "thickness_between_outer_atoms_A": 10.8, "plane_at_the_interface_before_relaxing": "1 Mo and 2 O", "strain_in_the_plane": "+2.0% and +2.0%"}, "shortest_distance_across": "2.03 Å, from the electrode's Mo to the film's O"}, "definitions": "The permittivity is along the film's normal. For a film of thickness t, 1/C per area is t/(ε ε₀) plus this one interface's inverse capacitance, and a capacitor's other interface adds its own. t counts from where the film would begin if all its atoms had the density of its middle, and each Å by which that plane is moved into the film adds 11.29/ε m²/F. A negative value only means that the film acts thinner than t. The added oxide thickness is the same quantity in Å of SiO₂. The electrode's imperfect screening is included. A small part of that, the Fermi level's rise within its bands, was worked out from its levels outside the program. Here t counts from 0.66 Å above the electrode's highest atom. Our DFT code's own output counts t from the input's dielectric_boundary, midway between the two sides, and lacks that small part, so it prints another value.", "with_relaxed_ions": {"method": "r²SCAN+rVV10, on 5×5 k-points with 0.15 eV of Gaussian smearing. A charged sheet over the film draws in 3×10¹² electrons per cm², and the values come from a straight line through the potential's change in the film. The ions relax in its field, at 0 K, with the film free along its normal and in shear but clamped in its plane. Constant forces cancel those that the first relaxation left.", "program": "Our DFT code (PAW, 500 eV)", "known_error": "The permittivity was a median of 4% from measurements at room temperature, on 39 crystals, but four of the five measured above 30 came out 18 to 110% too high. The inverse capacitance failed its check, and in trials on about 40 stacks a thicker film, a tighter relaxation or an electrode's finer k-mesh moved it by up to 0.8 m²/F, but for one that then fell into another structure.", "errors_from_the_lines_bend_and_any_leak_alone": {"permittivity": 0.1, "inverse_capacitance_m2_per_F": 0.07}, "static_permittivity": 15.7, "inverse_interface_capacitance_m2_per_F": 1.9, "added_oxide_thickness_A": 0.7}, "with_frozen_ions": {"method": "r²SCAN+rVV10, on 5×5 k-points with 0.15 eV of Gaussian smearing. A charged sheet over the film draws in 3×10¹² electrons per cm², and the values come from a straight line through the potential's change in the film. The ions are frozen.", "program": "Our DFT code (PAW, 500 eV)", "known_error": "The permittivity was 5% too high on average, against 36 measured crystals. This inverse capacitance wasn't compared with measurements. A k-mesh twice as fine moved it by up to 0.3 m²/F on ten electrodes. VASP repeated it within 0.5 on five of the six stacks that had a value in both codes.", "errors_from_the_lines_bend_and_any_leak_alone": {"permittivity": 0.009, "inverse_capacitance_m2_per_F": 0.06}, "electronic_permittivity": 4.55, "inverse_interface_capacitance_m2_per_F": 3.5, "added_oxide_thickness_A": 1.2}, "bulk_crystal": {"method": "The dielectric response of the film's bulk crystal in r²SCAN+rVV10, along the film's normal, at 0 K and in a fixed cell", "program": "our DFT code", "known_error": "Against measurements, the electronic value was 5% too high on average (41 crystals). The static one was a median of 5% off (43), but up to 60% too high where a mode is soft, and over three times too high in rutile.", "pressure_at_this_lattice_GPa": -0.3, "static_permittivity": 15.7, "electronic_permittivity": 4.56}, "structure": {"about": "As relaxed above. The first 60 atoms are the film's.", "cell_in_the_plane_A": [[5.009, 0.0], [0.0, 5.009]], "symbols": "O O Zr Ge O O O O Zr Zr O O O O Zr Ge O O O O Zr Zr O O O O Zr Ge O O O O Zr Zr O O O O Zr Ge O O O O Zr Zr O O O O Zr Ge O O O O Zr Zr O O Mo O O Mo O O Mo O O Mo O O Mo O O Mo O O Mo O O Mo O O Mo O O", "positions_A": "1.23 1.10 43.19; 3.91 3.78 43.19; 2.57 2.44 42.27; 5.08 -0.06 42.49; 1.14 3.87 41.53; 4.00 1.02 41.53; 3.53 3.40 40.59; 1.61 1.48 40.59; 2.57 -0.06 39.71; 5.08 2.44 39.71; 1.03 3.98 38.79; 4.09 0.93 38.78; 3.63 3.53 38.00; 1.49 1.38 38.00; 0.06 -0.05 37.09; 2.56 2.45 37.08; 3.63 1.38 36.16; 1.49 3.53 36.16; 1.04 0.93 35.41; 4.08 3.98 35.41; 0.05 2.45 34.47; 2.56 -0.05 34.47; 3.53 1.48 33.52; 1.57 3.45 33.52; 1.11 1.03 32.78; 3.99 3.90 32.78; 2.55 2.46 31.85; 0.05 -0.04 31.85; 1.11 3.90 30.92; 3.99 1.03 30.92; 3.53 3.45 30.19; 1.56 1.48 30.19; 2.55 -0.04 29.24; 0.05 2.47 29.24; 1.02 4.00 28.29; 4.06 0.95 28.29; 3.61 3.54 27.56; 1.47 1.41 27.56; 0.03 -0.03 26.63; 2.54 2.48 26.63; 3.60 1.41 25.70; 1.47 3.55 25.70; 1.01 0.96 24.96; 4.06 4.00 24.96; 0.03 2.48 24.01; 2.54 -0.02 24.01; 3.50 1.51 23.07; 1.54 3.48 23.07; 1.09 1.06 22.33; 3.95 3.93 22.33; 2.52 2.49 21.39; 0.03 4.98 21.41; 1.10 3.92 20.48; 3.96 1.05 20.49; 3.53 3.44 19.70; 1.57 1.48 19.70; 2.58 0.01 18.79; 5.00 2.43 18.79; 1.37 3.64 17.94; 4.35 0.66 17.99; 0.37 4.64 6.24; 4.07 3.33 6.00; 1.69 0.94 6.00; 2.88 2.13 7.34; 1.49 3.53 7.36; 4.27 0.74 7.36; 0.37 4.64 8.66; 3.98 3.24 8.64; 1.77 1.03 8.64; 2.88 2.14 9.86; 1.47 3.54 9.99; 4.28 0.73 9.99; 0.37 4.64 11.31; 3.95 3.21 11.34; 1.81 1.06 11.34; 2.88 2.13 12.83; 1.46 3.56 12.71; 4.31 0.71 12.70; 0.38 4.63 14.07; 3.98 3.23 14.08; 1.78 1.03 14.08; 2.87 2.14 15.32; 1.50 3.51 15.35; 4.27 0.75 15.34; 0.36 4.65 16.50; 4.09 3.19 16.82; 1.82 0.93 16.82"}, "run_times": ["structure search with the learned potential PET-MAD and D3 (87 atoms): 358 s on 16 vCPUs (AMD EPYC).", "r²SCAN+rVV10 relaxation of the stack in our DFT code (87 atoms): 272 s on 16 vCPUs (AMD EPYC).", "r²SCAN+rVV10 gating of the stack with frozen ions in our DFT code (87 atoms): 209 s on 16 vCPUs (AMD EPYC).", "r²SCAN+rVV10 gating of the stack with relaxed ions in our DFT code (87 atoms): 935 s on 16 vCPUs (AMD EPYC).", "r²SCAN+rVV10 dielectric response of the bulk crystal in our DFT code (12 atoms): 71 s on 16 vCPUs (AMD EPYC)."]}